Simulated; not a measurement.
{"property": "capture of carriers at a defect's level", "host": "hexagonal La₂O₃", "formula": "La2O3", "space_group": "P-3m1", "defect": "F on a site of O", "symbol": "F_O", "level": "(0/-1)", "lies_on": "site 1 of O's 2 kinds (6 La at a mean 2.73 Å in the crystal)", "series": ["Capture at the levels of F_O in hexagonal La₂O₃", "Capture at the (0/-1) level of F_O in hexagonal La₂O₃, alone and with a neighbouring defect", "Capture at the (0/-1) level of defects on a site of O in hexagonal La₂O₃", "Capture at the (0/-1) level of F on an anion's site, in several hosts"], "method": "Every value is calculated by DFT, and not measured, in our plane-wave PAW DFT code. Each is under its method's name: the screened hybrid HSE06; DD-r²SCAN, which is r²SCAN with a share of 1/ε∞ = 0.225 of unscreened exact exchange; the middle-range hybrid HISS; or plain r²SCAN, whose gap is too narrow. The cell has 120 sites, on r²SCAN's lattice, with one mean-value k-point and smooth cutoffs centred on 510 eV (HSE06 and HISS) and 570 eV (DD-r²SCAN and r²SCAN). Each charge's start came from a search of many sites, shapes and spins in r²SCAN and HSE06, on an earlier build. HSE06 relaxed those starts. To find two states that a downhill path joins, one charge's structure is then given the other charge and relaxed. Each method relaxed both states at those spins, and followed each along the line through the minima, with closed shells kept unpolarised. Lower electronic states were searched for at both minima's structures, and not at the other points. The points take a looser SCF tolerance than the default, which moved a test's energy by under 0.2 meV. Where the carrier leaves its orbital on the defect, the difference of the two curves is extended as a straight line. Levels have Kumagai and Oba's correction (Phys. Rev. B 89, 195205), and count from that method's own band edges. The ions beyond the cell are added, as a second vibration that a point charge displaces, to the relaxation energies, Huang–Rhys factors, light, barriers and cross-sections. Cross-sections follow Alkauskas, Yan and Van de Walle (Phys. Rev. B 90, 075202), on each method's anharmonic curves. All take HSE06's electron–phonon coupling with the bands within 26 meV of the edge, uncorrected for the cell's charge, and a point charge's Sommerfeld factor at HSE06's harmonic mean mass. That analysis is by our own code. There is no spin–orbit coupling, dispersion term, vibrational entropy or narrowing of the gap by vibrations.", "lab_check": {"result": "This kind missed most of the marks that were set before it was compared with measurements. Only its levels passed. The figures are HSE06's, mostly for Si, Ge and GaN, and no gate oxide or silicon nitride was checked.", "levels": "Passed in HSE06 and DD-r²SCAN, and missed in the other two. 55 of 57 were found, and missed by 0.13 eV on average (10% of the gap), and by up to 0.67. DD-r²SCAN's missed by 0.13, HISS's by 0.18 and r²SCAN's by 0.28. Differences within a host missed by 0.14 eV, which is 90% of their mean size, though those over 0.2 eV had the right sign in 93% of pairs. The only three in oxides (Ga₂O₃ and ZnO) were all about 0.4 eV too shallow (34 to 71% of their depth). HSE06's gaps of GaN and AlN are 8% too narrow, and the other hybrids' 5 to 16% too wide. Oxides' gaps may be further off.", "relaxation_energies": "Missed. 20 were too large by 0.17 eV on average (53% of the measured mean), as an offset and not a factor, and the other hybrids' were larger still. In GaN about 0.07 eV of that comes from how the measured ones are defined. Changes within a host were good to 28%, and those over 0.1 eV had the right sign in 96% of pairs. Ten phonon energies were 37% too low, largely as they leave out the ions beyond the cell.", "light": "Missed. All 16 energies were too low, by 0.45 eV on average (17%; DD-r²SCAN's missed by 12% and HISS's by 11%) and by up to 1.3 in ZnO, though changes over 0.2 eV within a host all had the right sign. Ten widths in GaN were within 11% on average, but their order was unreliable.", "cross_sections": "Missed badly. 30 of 44 got a value. The 16 that release under three times their relaxation energy were off by a median factor of 10, and by up to 10⁵. The other 14 were off by a median factor of about 6,000, and by up to 10¹⁰ or more, nearly all too low, as were all 7 at attractive centres.", "barriers": "Missed. The cross-sections' own had a value for only 11, which missed by 0.02 eV on average, or as much as their size. Of the 16 classical barriers on the curves, 8 were under 0.1 eV, and the rest were 0.12 to 2.3 eV. So a high barrier or a small cross-section here doesn't show that the real capture is slow."}, "known_error": "A random sample, of 69 levels of 25 defects, was repeated in HSE06 in a cell about twice as large, at one k-point. In gaps over 2 eV the levels moved by 0.3% of the gap on average, the relaxation energies by 1.5% of their mean and the barriers by 5% of theirs. In narrower gaps those were 1.3%, 7% and 27%, the last mostly in a few cases. Cross-sections typically moved under twofold, but at worst by over 10⁵ (in Ge). By the later, fuller set of those repeats, about one in nine distances between the minima, and one in seven Huang–Rhys factors, moved by 10% or more. Searching 26 crossings in all coordinates changed their barriers by about 20% of their mean, and lowered 5 by over 0.1 eV. In a small cell, VASP's HSE06 repeated 172 sums of the two relaxation energies to 0.3% of their mean in the wider gaps, and to 0.5% in the narrower. In one more it ended in another electronic state, and was 55% higher. A barrier that rests on an extended curve is rough. Searching 61 defects again, with three times the random moves, found a lower state at 7 of their 183 stable charges (4%).", "definitions": "Q is the mass-weighted distance along the straight line from the higher charge's minimum (x = 0) to the lower's (x = 1). A charge's relaxation energy is its energy at the other's structure above its own minimum. Its phonon energy is from the cell's curvature along Q about that minimum, and its Huang–Rhys factor counts the phonons in its relaxation. A barrier on the curves is the least classical energy at which the two states meet, with the carrier at its band's edge. Tunnelling or a crossing off the line can make a real activation energy far lower, and a repulsive centre's field adds to it. Marcus's is (released − λ)²/4λ, for the mean relaxation energy λ, where the two are within twofold. A capture is inverted if it releases more than the final charge's relaxation energy. Light's energies are vertical ones, between the level and that band's edge. They're given where they lie in the gap and both charges keep the carrier on the defect, and don't show that it glows. A width is at half height, for a Gaussian. It takes one vibration along the line for all those in the cell, and so is narrower than they would give wherever soft and stiff ones both take part. A cross-section is for direct capture by many phonons alone, into one final structure, and is the coefficient over √(3kT/m), with the density-of-states mass. It leaves out capture through excited or hydrogen-like states, other vibrations, Auger capture and light, so a real one can be far larger. The carrier is taken to be in its band, though many oxides trap holes by themselves. A host's atom between the sites, with an empty site beside it, has sometimes just swung aside by about 1 Å, with its bonds whole. A small v is a vacancy.", "notes_with_values_in_HSE06_unless_they_name_another_method": ["In this host HSE06 traps a hole with no defect, about 0.29 eV from its band's edge. So a defect binds one only by as much as its level is deeper than that.", "Some of these results are doubtful; see the notes after them."], "band_gap_eV": {"HSE06": 5.24, "DD-r²SCAN": 6.03, "HISS": 5.89, "r²SCAN": 4.23}, "level_above_valence_band_eV": {"HSE06": 4.96, "DD-r²SCAN": 5.53, "HISS": 5.65}, "distance_between_the_minima_u½Å": {"HSE06": 2.25, "DD-r²SCAN": 2.18, "HISS": 2.21}, "longest_move_of_an_atom_Å": {"HSE06": 0.07, "DD-r²SCAN": 0.07, "HISS": 0.07}, "part_of_each_relaxation_energy_from_ions_beyond_the_cell_eV": 0.31, "states": [{"charge": 0, "net_spin_μB": 1, "structure_in_HSE06": "One F lies on a 6-fold site of O, with 6 La at 2.80 to 2.89 Å and 6 O at 3.04 to 3.09 Å. Only an atom's twelve nearest neighbours are counted, and others may be as near as the last.", "relaxation_energy_eV": {"HSE06": 0.72, "DD-r²SCAN": 0.73, "HISS": 0.75}, "phonon_energy_meV": {"HSE06": 25, "DD-r²SCAN": 27, "HISS": 27}, "Huang_Rhys_factor": {"HSE06": 21.0, "DD-r²SCAN": 21.0, "HISS": 21.0}}, {"charge": -1, "net_spin_μB": 0, "structure_in_HSE06": "One F lies on a 6-fold site of O, with 6 La at 2.77 to 2.94 Å and 6 O at 3.02 to 3.10 Å. Only an atom's twelve nearest neighbours are counted, and others may be as near as the last.", "relaxation_energy_eV": {"HSE06": 0.57, "DD-r²SCAN": 0.59, "HISS": 0.58}, "phonon_energy_meV": {"HSE06": 24, "DD-r²SCAN": 25, "HISS": 25}, "Huang_Rhys_factor": {"HSE06": 16.0, "DD-r²SCAN": 16.0, "HISS": 16.0}}], "electron_capture": {"reaction": "F_O(0) + e⁻ → F_O(-1)", "centre": "neutral", "energy_released_eV": {"HSE06": 0.27, "DD-r²SCAN": 0.5, "HISS": 0.24}, "barrier_on_the_curves_eV": {"HSE06": 0.05, "DD-r²SCAN": 0.0, "HISS": 0.06}, "Marcus's_barrier_eV": {"HSE06": 0.05, "DD-r²SCAN": 0.01, "HISS": 0.07}, "absorbed_light_that_frees_the_carrier_eV": {"HSE06": 0.99, "DD-r²SCAN": 1.23, "HISS": 0.99}, "direct_multiphonon_cross_section_at_300_K_cm²": {"HSE06": 7.6e-15, "DD-r²SCAN": 3.5e-14, "HISS": 4e-15}, "its_range_among_the_hybrids_in_decades": 0.9, "in_HSE06": {"coupling_eV_per_u½Å": 0.048, "coupling_taken_at": "F_O(-1)", "Sommerfeld_factor_at_300_K": 1.0, "coefficient_at_300_K_cm³_per_s": 8.7e-08, "cross_section_cm²": {"150 K": 7.9e-15, "450 K": 7.7e-15}, "its_activation_energy_near_300_K_eV": 0.0}}, "hole_capture": {"reaction": "F_O(-1) + h⁺ → F_O(0)", "centre": "attractive", "energy_released_eV": {"HSE06": 4.96, "DD-r²SCAN": 5.53, "HISS": 5.65}, "barrier_on_the_curves_eV": {"HSE06": "over 2.5", "DD-r²SCAN": "over 2.5", "HISS": "over 2.5"}, "Marcus's_barrier_eV": {"HSE06": "over 2.5", "DD-r²SCAN": "over 2.5", "HISS": "over 2.5"}, "emitted_light_eV": {"HSE06": 4.25, "DD-r²SCAN": 4.8, "HISS": 4.9}, "its_width_at_0_K_eV": {"HSE06": 0.42, "DD-r²SCAN": 0.43, "HISS": 0.43}, "doubts_on_the_cross_section": "In HSE06 the capture releases over three times its relaxation energy, where one vibration gives far too little, and other routes usually take over. The coupling along the line is very weak, as it is where symmetry forbids it, so other vibrations, or a band just past the edge, may carry the capture. An attractive centre often captures much faster through its hydrogen-like states.", "direct_multiphonon_cross_section_at_300_K_cm²": {"HSE06": "under 1e-24", "DD-r²SCAN": "under 1e-24", "HISS": "under 1e-24"}, "in_HSE06": {"coupling_eV_per_u½Å": 0.0027, "coupling_taken_at": "F_O(-1)", "Sommerfeld_factor_at_300_K": 8.5}}, "agreement_between_methods": {"the_level_lies": {"in the gap's upper half": "HSE06, DD-r²SCAN and HISS"}, "the_lower_barrier_on_the_curves_is": {"the electron's": "HSE06, DD-r²SCAN and HISS"}, "the_electron's_capture_is": {"not inverted": "HSE06, DD-r²SCAN and HISS"}, "the_hole's_capture_is": {"inverted": "HSE06, DD-r²SCAN and HISS"}, "range_of_λ_among_the_hybrids_as_percent_of_its_mean": 3}, "atoms_in_HSE06": {"orbital_that_takes_the_carrier": "By Löwdin's projections at x = 0.5 and one k-point, which can make like atoms differ, it has 13% on La6 (mostly d), 13% on La8 (mostly d), 12% on La7 (mostly d), 12% on La9 (mostly d), 12% on La11 (mostly d) and 12% on La10 (mostly d), and 36% on the half of the atoms that is furthest from the defect.", "bonds_and_near_distances_that_change_most_Å_from_0_to_-1": ["La8–O13 2.867 → 2.976", "O7–La6 2.814 → 2.915", "O10–La9 2.831 → 2.929", "La10–O12 2.835 → 2.929", "O11–La11 2.849 → 2.942", "La11–O14 2.831 → 2.923"], "columns": "atom | place at x = 0, in Å from the defect's middle | move to x = 1, in Å | moments at x = 0 and 1, in μB", "nearest_atoms": ["F1 | 0.00 0.00 0.00 | 0.03 -0.01 0.01 | 0.00 0.00", "La1 | 2.02 -1.17 1.54 | 0.00 0.00 0.00 | 0.00 0.00", "La2 | 2.00 1.18 -1.56 | -0.01 0.00 0.00 | 0.00 0.00", "La3 | -2.06 -1.17 1.53 | 0.00 0.00 -0.02 | 0.01 0.00", "La4 | -0.03 2.37 1.53 | 0.00 0.01 -0.01 | 0.00 0.00", "La5 | 0.01 -2.36 -1.56 | 0.02 -0.01 0.00 | 0.01 0.00", "La6 | -2.11 1.16 -1.60 | -0.03 -0.03 -0.02 | 0.13 0.00", "O1 | -1.87 -1.13 -2.11 | 0.05 -0.02 0.04 | 0.03 0.00", "O2 | 1.90 1.12 2.12 | 0.00 0.00 -0.01 | 0.00 0.00", "O3 | -0.03 -2.22 2.12 | 0.00 0.00 -0.01 | 0.00 0.00", "O4 | 1.92 -1.10 -2.15 | 0.01 0.00 0.00 | 0.00 0.00", "O5 | -1.95 1.12 2.10 | 0.00 0.00 -0.03 | 0.00 0.00", "O6 | -0.02 2.24 -2.12 | 0.01 0.01 0.01 | 0.00 0.00", "O7 | -1.98 3.46 0.02 | 0.00 0.06 0.03 | 0.00 0.00", "O8 | -1.94 1.22 -3.98 | 0.05 0.04 -0.03 | 0.03 0.00", "La7 | -3.94 -2.20 -1.56 | 0.00 0.04 -0.03 | 0.12 0.00", "La8 | -2.04 -1.07 -4.57 | -0.04 0.03 0.03 | 0.12 0.00", "O9 | -3.93 -2.34 -3.98 | 0.00 -0.06 -0.03 | 0.03 0.00", "La9 | -5.90 1.12 -1.57 | 0.04 -0.03 -0.03 | 0.11 0.00", "La10 | -3.99 2.24 -4.60 | 0.00 -0.05 0.04 | 0.11 0.00", "O10 | -5.93 3.46 0.03 | 0.00 0.04 0.03 | 0.00 0.00", "O11 | -7.93 0.03 -6.18 | -0.04 0.02 -0.02 | 0.00 0.00", "O12 | -1.97 3.45 -6.17 | 0.03 0.03 -0.03 | 0.00 0.00", "O13 | -1.99 -3.44 -6.18 | 0.00 -0.06 -0.03 | 0.00 0.00", "La11 | -5.86 -1.09 -4.58 | 0.04 0.02 0.03 | 0.11 0.00", "O14 | -5.91 -3.44 -6.16 | 0.00 -0.05 -0.03 | 0.00 0.00"]}, "curves_in_HSE06": {"columns": "x | Q in u½Å | the cell's energy in eV above its own minimum, of F_O(0) | of F_O(-1). Brackets mark a point that the curve leaves out, as one charge's electrons are changing their state there or before it, and a dash one that wasn't obtained.", "points": ["-5.90 | -13.29 | 11.436 | –", "-1.36 | -3.06 | 0.326 | (0.640)", "-0.59 | -1.33 | 0.122 | (0.491)", "0.00 | 0.00 | 0.000 | 0.262", "0.25 | 0.56 | 0.024 | 0.161", "0.50 | 1.13 | 0.099 | 0.077", "0.75 | 1.69 | 0.227 | 0.021", "1.00 | 2.25 | 0.407 | 0.000", "1.67 | 3.75 | 1.152 | 0.162", "2.26 | 5.10 | 2.148 | 0.614", "2.88 | 6.49 | 3.499 | 1.407", "3.52 | 7.93 | 5.259 | 2.604"]}, "host_crystal": {"primitive_cell_Å": ["3.9352 0.0000 0.0000", "-1.9676 3.4080 0.0000", "0.0000 0.0000 6.1270"], "supercell_matrix": [[2, 4, 0], [2, -2, 0], [-1, -2, -2]], "nearest_image_Å": 13.6, "means_over_directions_in_r²SCAN": {"optical_permittivity": 4.45, "static_permittivity": 26.2, "mean_longitudinal_optical_phonon_meV": 64}, "masses_of_one_band_and_valley_in_HSE06": {"electron": {"density_of_states": 1.0, "harmonic_mean": 1.0}, "hole": {"density_of_states": 2.3, "harmonic_mean": 1.9}}}, "notes_on_the_results": {"notes_with_values_in_HSE06_unless_they_name_another_method": ["When the search's F_O(-1), which is 0.17 eV above the lowest, was given a hole, it relaxed to a state 0.19 eV above the lowest F_O(0), which lies on site 1 of O's 2 kinds (6 La at a mean 2.73 Å in the crystal).", "In r²SCAN a carrier gathered on a few of the host's atoms on relaxing, so there are no values.", "The carrier lies on a few of the host's atoms, with much of it far from the defect. So this is probably the host's own polaron, held at most by the defect's charge and strain.", "With no defect, this host traps electrons in HSE06, and this level is little deeper than that, if at all. "]}, "run_times": ["HSE06 relaxation and search for lower electronic states in our DFT code, 4 runs (120 atoms): 23 to 31 s each on one H100.", "HSE06 in our DFT code: both charges' relaxations, the points of both curves, and the searches for lower electronic states (120 atoms): 221 s on one H100.", "HSE06 relaxation of the perfect supercell, and band edges in the primitive cell, in our DFT code (120 atoms): 19 s on one H200.", "HSE06 electron–phonon couplings with the band edges in our DFT code (120 atoms): 85 s on one H100.", "DD-r²SCAN in our DFT code: both charges' relaxations, the points of both curves, and the searches for lower electronic states (120 atoms): 233 s on one H100.", "DD-r²SCAN relaxation of the perfect supercell, and band edges in the primitive cell, in our DFT code (120 atoms): 15 s on one H100.", "HISS in our DFT code: both charges' relaxations, the points of both curves, and the searches for lower electronic states (120 atoms): 212 s on one H100.", "HISS relaxation of the perfect supercell, and band edges in the primitive cell, in our DFT code (120 atoms): 31 s on one H200.", "r²SCAN in our DFT code: both charges' relaxations, the points of both curves, and the searches for lower electronic states (120 atoms): 1,406 s on 32 vCPUs (AMD EPYC 9755).", "r²SCAN relaxation of the perfect supercell, and band edges in the primitive cell, in our DFT code (120 atoms): 28 s on 32 vCPUs (AMD EPYC 9755)."]}